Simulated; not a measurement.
{"formula": "Ta2NbFe3", "space_group": "P4/mmm", "property": "magnetic ground state among collinear orders", "method": {"name": "r²SCAN", "program": "dft", "known_error": "On metals of V to Ni other than oxides and halides in our tests, it told rightly whether a magnet has a net moment or is an antiferromagnet in 82 of 96, made strong magnets' net moments 14% too large on average, and gave moments to 13 of 22 that have no magnetic order. Its competing phases and elements may have used any of our builds. Put on one zero, their energies agreed within 0.13 meV per atom in nine of ten, but about one magnetic run in fifty ended in another state."}, "notes": ["The moments are spins alone, and a site's is that within a sphere whose radius is about 0.4 of its atom's shortest bond.", "A label such as Fe1 counts that element's sites, in the structure's order.", "The values with spin–orbit coupling rest on a further run, with no atom moved and the spins started along c. All the others leave it out.", "The polarisation is averaged over about 0.1 eV.", "Moments that are too large can reverse the polarisation's sign, as they do in iron.", "r²SCAN puts the magnetic metals Cr, Fe and Co too low in energy beside many of their compounds, so one that has been made can seem unstable, most of all where that element is among its competing phases.", "In our tests r²SCAN made most magnetic metals' net moments too large, a few by over half. A weak moment can be several times too large, and even a large one may not be real."], "caution": "Some of these results are doubtful; see the notes after them.", "structure": {"cell": {"a": 3.066, "c": 9.208}, "sites": [["Ta", "2g", 0, 0, 0.3337], ["Nb", "1a", 0, 0, 0], ["Fe", "1d", 0.5, 0.5, 0.5], ["Fe", "2h", 0.5, 0.5, 0.1696]], "relaxed_in": "r²SCAN", "starting_structure": "a calculated one from the Alexandria database"}, "values": {"magnetic_order": "ferromagnetic", "kind_of_order_is_decided_in_this_method": true, "net_moment_μB_per_formula_unit": 2.99, "magnetisation_T": 0.4, "site_moments_μB": {"Ta": -0.34, "Nb": -0.35, "Fe1": 1.55, "Fe2": 1.7}, "spin_polarisation_at_fermi_level_percent": 64, "with_spin_orbit": {"sizes_of_spin_moments_μB": {"Ta": 0.33, "Nb": 0.35, "Fe": {"from": 1.56, "to": 1.71}}, "net_spin_moment_μB_per_formula_unit": 3.08}, "without_it_on_the_same_k_points": {"sizes_of_spin_moments_μB": {"Ta": 0.33, "Nb": 0.36, "Fe": {"from": 1.56, "to": 1.71}}, "net_spin_moment_μB_per_formula_unit": 3.04}, "list_of_orders": [{"order": "parallel spins", "energy_meV_per_magnetic_atom": 0}, {"order": "spins opposed in half of the Fe1–Fe2 pairs at 3.04 Å, none of the Fe1–Fe1 pairs at 3.06 Å and none of the Fe2–Fe2 pairs at 3.12 Å", "energy_meV_per_magnetic_atom": 12.0}, {"order": "spins opposed in all of the Fe1–Fe2 pairs at 3.04 Å, none of the Fe1–Fe1 pairs at 3.06 Å and none of the Fe2–Fe2 pairs at 3.12 Å", "energy_meV_per_magnetic_atom": 17.7}]}, "ground_state": {"method": "r²SCAN", "program": "dft", "energy_above_hull_meV_per_atom": 63}, "notes_on_the_results": {"notes": ["By their coarse meshes of k-points, the list's energies can be several meV off.", "The opposed moments on Ta and Nb are too small to count in the order's name, and over 0.5 μB they would make it ferrimagnetic.", "This is the lowest state found from 21 collinear starts. The list's distances and energies, per Fe, are from rougher runs with fewer k-points, on the structure relaxed from parallel spins. With the two compared states relaxed and with the full k-points, the best other state of short period (spins opposed in all of the Fe1–Fe2 pairs at 3.04 Å, none of Fe1–Fe1 at 3.06 Å and none of Fe2–Fe2 at 3.12 Å) lies 10.1 meV per Fe higher. An order that turns over less often, as with two layers up and two down, or unevenly, as with one spin in four, lies closer to parallel spins, at +8.8 meV per Fe with the full k-points, but isn't counted as the best other state. The list leaves out further states, from +20 up."]}}